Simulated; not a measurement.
{"formula": "Li3Y3TiS8", "space_group": "R-3m", "property": "spin–orbit splittings at the band edges", "method": {"name": "r²SCAN with spin–orbit coupling", "program": "dft", "known_error": "In our tests on 11 semiconductors with no atom heavier than tellurium, r²SCAN's split-off energies were typically 5% under the measured ones (in Carrier and Wei, arXiv:cond-mat/0403409), while its gaps are usually too narrow, and its spin splittings have had only one test against measurement (Sakano et al., arXiv:1205.3005)."}, "notes": ["The bands, and so the gap, were made self-consistent with spin–orbit coupling, with no atom moved.", "The crystal has an inversion, which with time reversal keeps every level twofold, so no band's spins are split.", "Coordinates of k are in the reciprocal axes of the conventional cell.", "The remaining notes are on the crystal's structure and ground state.", "The gap in r²SCAN is typically 20 to 30% too narrow, by our tests."], "structure": {"cell": {"a": 7.682, "c": 18.365}, "sites": [["Li", "9d", 0.5, 0, 0.5], ["Y", "9e", 0.5, 0, 0], ["Ti", "3a", 0, 0, 0], ["S", "6c", 0, 0, 0.2491], ["S", "18h", 0.152, 0.848, 0.0783]], "relaxed_in": "r²SCAN", "starting_structure": "a calculated one from the Alexandria database"}, "values": {"r²SCAN_gap_without_the_coupling_eV": 1.44, "r²SCAN_gap_with_the_coupling_eV": 1.43, "valence_top_at": "near k = (0.1, 0.1, 0)", "conduction_bottom_at": "Γ", "valence_spin_splitting_meV": 0, "valence_spin_splitting_coefficient_α_eV_Å": 0, "conduction_spin_splitting_meV": 0, "conduction_spin_splitting_coefficient_α_eV_Å": 0}, "ground_state": {"method": "r²SCAN", "program": "dft", "energy_above_hull_meV_per_atom": 19, "magnetic_order": "none"}, "notes_on_the_results": {"notes": ["Without the coupling, the conduction edge at Γ has three levels within 72 meV. With it, the second pair of levels there lies 66 meV higher than the first, and the third 81 meV higher. The closest fit to one threefold level has a split-off energy of 21 meV. That doesn't count as a value, since unrelated levels can fit so small an energy by chance.", "Without the coupling, the valence edge isn't a threefold level that lies clear of the other bands, so it gets no split-off energy."]}, "run_times": {"this_property": ["r²SCAN+SOC single point with band energies (15 atoms, 3×3×3 k-mesh, with a search for the band edges over many further k-points): 10 s on 16 vCPUs (Intel Xeon)."]}}